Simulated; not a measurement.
{"formula": "BaLa3Ti4O12", "space_group": "P1", "property": "effective masses", "method": {"name": "r²SCAN+U without spin–orbit coupling or phonons, as the bare bands' conductivity masses, averaged over each edge's carriers at 300 K", "program": "The DFT code and BoltzTraP2 26.3.1", "known_error": "We have no test on magnets or on bands as narrow as its holes', whose masses depend strongly on the functional and the U, and whose real carriers often hop as small polarons."}, "notes": ["A carrier's mass is the harmonic mean over directions.", "The distance to the next band is the least at one k-point, among the states within 0.1 eV of the edge.", "A density-of-states mass is that of one band with both spins which would hold as many carriers.", "The moments are held in their order, which a real crystal may have lost at 300 K. Another order, even of nearly the same energy, can halve or double a heavy mass.", "The calculated cell is nearly 2 copies of a smaller one. That folds the bands, so the next band can be the same one, brought from another wavevector.", "These masses can depend strongly on the U, and with the same U two codes differed by a quarter in one of our tests. Real carriers in such a crystal may hop as small polarons, which are left out.", "The remaining notes are on the crystal's structure and ground state.", "r²SCAN+U can choose the wrong magnetic order, or give one to a crystal that really has none.", "A U can give moments to a compound with one d electron that really has none, as it does the metal SrVO₃, and VO₂, whose ions really pair.", "With a U, an order of the d orbitals can distort a crystal far more than it really does."], "caution": "Some of these results are doubtful; see the notes after them.", "structure": {"cell": {"a": 5.632, "b": 5.664, "c": 7.943, "alpha": 90.22, "beta": 90.21, "gamma": 90.01}, "sites": [["Ba", "1a", 0, 0, 0], ["La", "1a", 0.0511, 0.9886, 0.4999], ["La", "1a", 0.4871, 0.4896, 0.9994], ["La", "1a", 0.5442, 0.4955, 0.4985], ["Ti", "1a", 0.0166, 0.4933, 0.7481], ["Ti", "1a", 0.0167, 0.4937, 0.2511], ["Ti", "1a", 0.5201, 0.997, 0.2507], ["Ti", "1a", 0.5206, 0.9965, 0.7476], ["O", "1a", 0.0408, 0.538, 0.0088], ["O", "1a", 0.2392, 0.2307, 0.7643], ["O", "1a", 0.2453, 0.2374, 0.2334], ["O", "1a", 0.2869, 0.7164, 0.2985], ["O", "1a", 0.304, 0.7232, 0.7077], ["O", "1a", 0.5096, 0.9197, 0.0072], ["O", "1a", 0.5237, 0.0646, 0.4945], ["O", "1a", 0.7183, 0.2849, 0.7826], ["O", "1a", 0.7317, 0.2929, 0.2143], ["O", "1a", 0.8015, 0.7631, 0.2942], ["O", "1a", 0.8051, 0.7696, 0.7083], ["O", "1a", 0.9919, 0.4163, 0.4934]], "relaxed_in": "r²SCAN+U (U = 1.4 eV on Ti)", "starting_structure": "a guess, made by putting other elements into another crystal's structure, and relaxing or resizing it with learned potentials"}, "values": {"electron_mass_mₑ": 2.0, "electron_masses_by_direction_mₑ": {"at 3° from [1−10]": 1.2, "at 4° from [110]": 1.6, "at 2° from c": 14}, "electron_density_of_states_mass_mₑ": 1.9, "effective_density_of_conduction_states_at_300_K_per_cm3": 6.4e+19, "distance_to_the_next_conduction_band_of_its_spin_eV": 0.06, "distance_to_the_conduction_bottom_of_the_other_spin_eV": 0.06, "hole_mass_mₑ": 4.0, "hole_masses_by_direction_mₑ": {"at 7° from [110]": 2.7, "at 5° from [1−10]": 3.2, "at 5° from the normal to the ab plane": 15}, "hole_density_of_states_mass_mₑ": 2.9, "effective_density_of_valence_states_at_300_K_per_cm3": 1.3e+20, "distance_to_the_next_valence_band_of_its_spin_eV": 0.08, "distance_to_the_valence_top_of_the_other_spin_eV": "over 3"}, "ground_state": {"method": "r²SCAN+U", "program": "dft", "energy_above_hull_meV_per_atom": 6, "magnetic_order": "ferromagnetic", "kind_of_order_is_decided_in_this_method": false}, "notes_on_the_results": {"notes": ["Holes: 2.74 mₑ at 7° from [110], 3.19 at 5° from [1−10] and 15.3 at 5° from the normal to the ab plane, with a harmonic mean of 4.03. Their density-of-states mass, that of one band with both spins which would hold as many carriers as all their valleys do, is 2.93 mₑ. At the edge's own wavevector, the next band of its spin lies 0.49 eV lower. Among the states within 0.1 eV of the edge, that vertical distance falls to about 0.08 eV. The other spin's edge lies about 3.09 eV lower.", "The gap of these bands, 0.75 eV, is well under HSE06's, 1.40, but HSE06 can overstate the gaps of such compounds, so either may be the nearer.", "The remaining notes are on the crystal's structure and ground state.", "The crystal's relaxation began in space group Pm with 20 atoms in the primitive cell, and didn't keep that symmetry.", "The magnetic order is undecided, since the lowest states are too close to rank with confidence."]}, "run_times": {"this_property": ["r²SCAN+U single point with band energies, 5 runs (20 atoms, 150 k-points, spin-polarised): from 1.8 min (bands at 110 k-points) to 7.2 min (bands at 320 k-points) on 16 vCPUs (Intel Xeon), summing to 18 min.", "BoltzTraP2, band interpolation and Boltzmann transport (20 atoms, 10 bands, 652 irreducible k-points): 20 s on 4 vCPUs (AMD EPYC).", "Together these used 4.8 vCPU-hours."]}}